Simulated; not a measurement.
{"material": "amorphous Ga₂₆Sb₂₀Te₅₄", "nominal_atomic_percent": {"Ga": 26.0, "Sb": 20.0, "Te": 54.0}, "how_its_cells_were_made": "A learned potential (a NEP) cooled 6 melts of about 100 atoms (starting temperature 1200 K) at 0.7 K/ps, under 0.3 GPa, and another, PET-MAD, annealed them. VASP, in r²SCAN+rVV10 without spin, then relaxed each glass's atoms and volume at 0 K. The melts were cooled under a load, which was chosen to bring six trial glasses near their measured densities. So fast a quench leaves more disorder than a real glass has, and the composition may really crystallise or unmix.", "cell": "Number 1 of 6. One cell's values scatter about the glass's.", "atoms_in_the_cell": {"Ga": 26, "Sb": 20, "Te": 54}, "structure": {"method": "A learned potential's quench, last relaxed in r²SCAN+rVV10 by our DFT code.", "cubic_cell_side_angstrom": 14.967, "positions_angstrom": {"Ga": [[13.25, 11.85, 2.61], [1.89, 2.9, 9.83], [14.73, 9.55, 11.08], [3.66, 4.26, 2.62], [6.93, 7.1, 14.56], [9.18, 0.49, 8.69], [13.53, 2.08, 14.68], [1.33, 11.98, 0.1], [8.47, 4.42, 7.74], [13.02, 2.02, 3.99], [12.87, 8.2, 4.13], [1.47, 2.4, 5.84], [2.2, 6.09, 9.28], [12.19, 10.37, 14.17], [6.73, 13.63, 12.82], [10.23, 11.01, 5.38], [3.01, 0.24, 12.75], [10.84, 13.41, 13.9], [12.97, 10.3, 7.22], [4.74, 10.46, 5.52], [1.94, 10.58, 8.38], [12.84, 6.82, 13.52], [14.84, 5.21, 1.9], [6.6, 12.83, 6.62], [4.69, 3.67, 7.33], [5.51, 11.35, 9.79]], "Sb": [[4.89, 12.83, 1.78], [11.4, 3.28, 0.63], [12.24, 1.02, 11.13], [1.34, 11.36, 4.01], [8.58, 2.42, 2.83], [5.55, 1.77, 0.1], [9.08, 7.59, 10.66], [5.22, 11.72, 14.02], [8.63, 2.93, 14.95], [7.31, 11.33, 2.48], [5.69, 2.5, 5.2], [10.44, 7.25, 6.58], [12.03, 2.75, 7.96], [13.07, 3.76, 11.39], [0.76, 4.99, 5.93], [7.7, 12.65, 10.56], [6.29, 7.07, 9.83], [13.37, 0.22, 8.1], [0.36, 3.28, 13.12], [8.14, 10.13, 12.06]], "Te": [[9.49, 1.57, 11.08], [8.56, 14.35, 14.62], [2.71, 12.58, 12.9], [3.71, 4.31, 14.93], [3.03, 10.61, 1.79], [3.04, 1.63, 7.84], [7.81, 6.4, 6.15], [3.47, 5.96, 6.94], [3.33, 12.61, 9.17], [3.26, 4.67, 11.16], [5.47, 0.96, 12.11], [14.65, 0.42, 5.4], [12.62, 12.23, 5.23], [12.92, 7.73, 11.05], [13.17, 14.62, 13.58], [0.97, 0.82, 11.17], [0.05, 4.58, 8.77], [4.38, 7.03, 0.08], [2.14, 8.61, 10.19], [3.2, 1.91, 3.87], [1.93, 6.14, 3.25], [7.95, 9.57, 14.81], [6.06, 9.15, 3.69], [5.39, 9.33, 11.55], [10.31, 8.9, 3.87], [12.66, 4.15, 5.51], [11.14, 4.84, 13.12], [9.55, 2.16, 6.65], [11.67, 8.18, 0.37], [0.11, 13.55, 1.82], [11.02, 13.63, 8.29], [2.35, 9.39, 5.99], [6.11, 4.65, 3.43], [6.47, 3.73, 9.24], [14.44, 11.44, 9.12], [4.36, 13.02, 5.19], [7.37, 5.9, 12.18], [14.54, 9.52, 2.54], [6.54, 0.47, 2.59], [11.12, 11.5, 12.09], [8.51, 12.92, 4.79], [13.86, 7.99, 6.54], [14.87, 2.56, 2.13], [12.53, 5.91, 2.91], [2.85, 0.94, 0.29], [6.66, 14.73, 8.46], [8.72, 5.7, 0.84], [14.85, 10.12, 13.73], [0.23, 5.95, 14.36], [11.08, 0.82, 2.68], [10.5, 5.48, 9.05], [11.1, 11.87, 1.18], [10.37, 9.93, 7.86], [6.49, 10.3, 7.53]]}}, "density": {"method": "The volume that VASP's r²SCAN+rVV10 gave after the learned potential's quench.", "known_error": "It was about 4% under the measured density in 32 chalcogenide glasses and films.", "g_per_cm3": 5.52}, "thermal_conductivity": {"method": "Calculated by the harmonic theory of Allen and Feldman, in r²SCAN+rVV10 without spin, by our plane-wave PAW DFT code. That relaxed the cell's atoms again at its volume, to 0.003 eV/Å, and found its force constants by perturbation theory, at 420 eV and Γ. They were interpolated to 4×4×4 wavevectors, with the long-ranged forces of the Born charges. A mode's diffusivity sums its couplings to the others by the heat flux, and we gave that sum's delta function a Gaussian's standard deviation of 0.33 meV, which is four spacings of the lower half of the modes. The modes have Bose–Einstein statistics, and the structure is frozen at every temperature. Anharmonicity, the long free paths of sound waves, any electrons' heat and a film's interfaces are left out.", "known_error": "It usually reads low, and it failed its check on changes. For about 35 chalcogenide glasses and films at room temperature, it gave a median of about 0.75 of the measured value, and 0.6 to 1.15 for eight in ten. Most bulk selenides read about 0.7, as did Ge₂Sb₂Te₅, the best-measured film, while one laboratory's films and two Te-rich glasses mostly read high. It followed the changes among bulk Ge–Ga–Se glasses, but among like tellurides it did worse than assuming none. Other temperatures are unchecked, and many such glasses soften or crystallise below 600 K.", "at_300_k_w_per_m_k": 0.142, "along_x_y_and_z_at_300_k_w_per_m_k": [0.148, 0.126, 0.151], "by_temperature_w_per_m_k": {"100 K": 0.132, "150 K": 0.138, "200 K": 0.14, "250 K": 0.141, "300 K": 0.142, "400 K": 0.142, "500 K": 0.143, "600 K": 0.143}}, "dielectric_response": {"method": "Perturbation theory in r²SCAN+rVV10 by our DFT code, on one shifted k-point, with the ions' part from the harmonic modes at Γ. One soft mode can dominate that part in a cell.", "known_error": "These weren't checked against measurements, and defect levels in a quenched cell's gap can inflate them. In 99 chalcogenide cells the electronic constant was a median 6% above that of a method in VASP, and the static one 9%. In this cell, the program warned that the k-points may be too few for this response.", "electronic_dielectric_constant": 14.2, "static_dielectric_constant": 30.4, "mean_born_charges_e": {"Ga": 2.42, "Sb": 1.72, "Te": -1.8}}, "run_times": ["r²SCAN+rVV10 relaxation, perturbation theory with a field and Allen–Feldman sums in our DFT code (100 atoms): 4,495 s on 16 vCPUs (AMD EPYC)."]}